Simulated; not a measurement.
{"formula": "Zr2IrCu", "space_group": "Pmc2_1", "property": "plasma frequency and Fermi velocity", "method": {"name": "r²SCAN", "program": "The DFT code and BoltzTraP2 26.3.1", "known_error": "In our tests on 28 metals, its plasma frequencies missed the measured ones by 13% in the median and were mostly too high, most of all in the magnets Fe and FeSn, at 1.7 and 2.6 times the measured."}, "notes": ["BoltzTraP2 interpolated the bands from 612 irreducible k-points. The sums over the Fermi surface are at 300 K, without spin–orbit coupling. The plasma frequency is Drude's, unscreened. All electrons are taken to have one mean free path λ, which isn't calculated. Correlations that make electrons heavier are left out."], "caution": "The crystal's structure or ground state is in some doubt; see the notes after the results.", "values": {"plasma_frequency_eV": 2.89, "rms_fermi_velocity_1e5_m_per_s": 2.94, "resistivity_times_mean_free_path_1e-16_ohm_m2": 18.7, "lowest_plasma_frequency_eV": 2.18, "highest_plasma_frequency_eV": 3.46, "resistivity_times_mean_free_path_along_best_axis_1e-16_ohm_m2": 13.8, "resistivity_times_mean_free_path_along_worst_axis_1e-16_ohm_m2": 29.9}, "structure": {"cell": {"a": 4.282, "b": 5.38, "c": 6.299}, "sites": [["Zr", "2a", 0, 0.1246, 0], ["Zr", "2b", 0.5, 0.4018, 0.3525], ["Ir", "2a", 0, 0.3856, 0.6321], ["Cu", "2b", 0.5, 0.091, 0.7147]], "relaxed_in": "r²SCAN", "starting_structure": "a calculated one, made by putting other elements into a structure from the Materials Project or the Crystallography Open Database and relaxing it with the learned potential PET-OMat"}, "ground_state": {"method": "r²SCAN", "program": "dft", "energy_above_hull_meV_per_atom": 39, "magnetic_order": "none"}, "notes_on_the_results": {"notes": ["The plasma frequency is 3.46 eV along c, 2.87 along b and 2.18 along a, with a root mean square of 2.89. On their own k-mesh, these sums have 0.67 states per eV and atom at the Fermi level.", "The resistivity times λ is 13.8 × 10⁻¹⁶ Ω m² along c, 18.3 along b and 29.9 along a, with a harmonic mean of 18.7.", "The remaining notes are on the crystal's structure and ground state.", "The crystal lies 39 meV per atom above another structure of this formula, one from Alexandria in space group P2_1/m."]}, "run_times": {"this_property": ["r²SCAN single point with band energies (8 atoms, 300 k-points, bands at 96 k-points): 28 s on 4 vCPUs (AMD EPYC).", "r²SCAN single point with band energies, 4 runs (8 atoms, 300 k-points): from 15 s (bands at 240 k-points) to 23 s (bands at 320 k-points) on 16 vCPUs (AMD EPYC), summing to 74 s.", "BoltzTraP2, band interpolation and Boltzmann transport, 3 runs (8 atoms): from 3 s (5 bands, 96 irreducible k-points) to 3 s (5 bands, 612 irreducible k-points) on 4 vCPUs (Intel Xeon), summing to 9 s.", "Together these used 22 vCPU-minutes."]}}